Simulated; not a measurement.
{"step": "RuCl* → Ru* + Cl*", "face": "Ru(0001)", "about": "Part of a network of reactions for the thermal atomic layer deposition of Ru on itself. The slab was cut from the crystal at rev-vdW-DF2's lattice (a = 2.711, c = 4.276 Å), and is 6.4 Å thick, with its lowest 50% of atoms held. In rev-vdW-DF2's tests of this slab with Cl, CO and an adatom, a finer k-mesh than the energies' moved an energy of adsorption by up to 0.01 eV (0.5%), a wider cell (where the site was the same) by 0.01 eV (0.6%), and more held layers by 0.07 eV (3.3%), where the percentages are of those energies' mean size.", "method": "Plane-wave PAW DFT in our DFT code. rev-vdW-DF2 made the structures and vibrations, from starts that learned potentials proposed, and r²SCAN+rVV10, optB88-vdW and RPBE are single points on those structures. optB88-vdW is close kin to rev-vdW-DF2, so their agreement shows little, and RPBE has no dispersion, so it binds large fragments too weakly. A star marks what is adsorbed. Each fragment is alone in its cell on a clean face, where a film that grows is crowded and rough. Energies are electronic, with no zero-point energy unless they say so. The slab is Ru64, with its lowest 32 atoms held, in a cell of 1.02 nm² by 22.5 Å, with a dipole correction. Its k-mesh is 2×2 shifted for structures and 3×3 shifted for energies, which are extrapolated from a Gaussian smearing of 0.2 eV. Each energy had a search for lower electronic states. rev-vdW-DF2's also tested for a magnet, and the other methods have spin only where it found one. Wavenumbers are with the slab held still, so by the reduced mass the stretch of a bond to one of its atoms is too low, by up to about half where that atom is much the lighter. Reactants and products are each at their lowest found, and apart, from runs that aren't among those timed here. Atoms count as bonded within 1.22 times the sum of their covalent radii plus 0.1 Å, and hollows of different stacking aren't told apart.", "search": "The learned potential PET-MAD began 18 scans and 40 guesses with the bonds half made, and refined the lowest, which it also tried at 24 other places. Another learned potential climbed from 32 copies of the lowest tops. DFT tried 3 of the lowest paths, and a lower one may exist. Moves between sites and conformers are taken to be faster than the step. One calculator jumped between all these structures, which is the likely cause of any warning on its trajectory's energy.", "known_errors": ["Against 15 barriers of small molecules on Ru, Rh, Ir and NiAl, derived from measurements (three are those of functionals that match molecular beams, one of them RPBE), the mean absolute error was 0.41 eV (46% of the mean size) in rev-vdW-DF2, 0.50 (55%) in r²SCAN+rVV10, 0.35 (39%) in optB88-vdW and 0.16 (18%) in RPBE. On average rev-vdW-DF2 put the 7 from the gas 0.56 eV (77%) too low, the 5 splittings on the surface 0.29 eV (31%) too low and the 3 recombinations 0.28 eV (22%) too high. In rev-vdW-DF2, 29 differences between them of over 0.2 eV (0.87 on average) were 58% off, and 86% had the right sign. So rev-vdW-DF2 missed our pass mark (0.2 eV and 25%, with differences under 50% off and 85% right in sign). RPBE met it. Trends between faces are barely tested. No measured case had a halogen, a precursor or a large ligand, or was on Mo or a silicide.", "In all 26 whole reactions that were checked against tabulated enthalpies (of metal halides, carbonyls and RuO₄), all four methods put the way from the gaseous precursor to the film too far uphill, by a mean 1.6 to 1.9 eV a molecule (47% to 57% of the mean size). Their spread doesn't show this error, and how it's shared among the steps is unknown.", "A random 162 steps were searched again on PET-MAD alone, about three times as hard and from another seed. In rev-vdW-DF2 its top was over 0.1 eV lower (about 14% of a typical barrier) in 24, and that much higher in 11. Only 10 of the lower ones were converged saddles that lead to the products, and those were at most 0.5 eV lower.", "As a test of the program alone, VASP made r²SCAN+rVV10 single points on the same structures for 1099 steps of smaller fragments without spin. Its barriers differed from our DFT code's by a mean 0.004 eV (0.6% of their mean size), and by at most 0.03."], "outcome": "The top is a saddle that was converged on DFT's forces, with a negative curvature along its mode. DFT relaxations from its two sides gave the structures before and after it. Those could stop at 0.05 eV/Å, so either may be a shelf and no true minimum.", "top_above_the_reactants_eV": {"rev-vdW-DF2": 0.43, "r²SCAN+rVV10": 0.39, "optB88-vdW": 0.47, "RPBE": 0.77, "range": "0.38 eV, 74% of their mean size (0.08 eV without RPBE)"}, "reaction_energy_eV": {"rev-vdW-DF2": -0.14, "r²SCAN+rVV10": -0.18, "optB88-vdW": -0.07, "RPBE": 0.21, "range": "0.39 eV, 260% of their mean size (0.11 eV without RPBE)", "signs": "differ, but only by RPBE's"}, "rates": {"about": "By transition-state theory, at kT/h over the highest in free energy of the top and the two sides, with no tunnelling, diffusion or count of equivalent paths. Where two fragments meet, a constant is per site, and is to be multiplied by both coverages. The adsorbate's atoms vibrate harmonically on a rigid slab, with imaginary modes and those under 50 cm⁻¹ raised to that, which understates the entropy of what is loosely bound.", "°C": [200, 300, 400], "forward": {"rev-vdW-DF2_zero_point_change_to_the_top_eV": -0.01, "rev-vdW-DF2_prefactor_over_the_top_at_300_°C_per_s": "1.5e+12", "log10_rate_constant_per_s": {"rev-vdW-DF2": [7.8, 8.6, 9.1], "r²SCAN+rVV10": [8.2, 8.9, 9.4], "optB88-vdW": [7.3, 8.1, 8.8], "RPBE": [4.1, 5.5, 6.5], "range": [4.1, 3.4, 2.9], "range_without_RPBE": [0.9, 0.8, 0.6]}}, "backward": {"rev-vdW-DF2_zero_point_change_to_the_top_eV": -0.01, "rev-vdW-DF2_prefactor_over_the_top_at_300_°C_per_s": "5.9e+12", "log10_rate_constant_per_s": {"rev-vdW-DF2": [6.9, 8.0, 8.7], "r²SCAN+rVV10": [6.9, 7.9, 8.7], "optB88-vdW": [7.1, 8.1, 8.8], "RPBE": [7.0, 8.0, 8.7], "range": [0.2, 0.2, 0.1], "range_without_RPBE": [0.2, 0.2, 0.1]}}}, "in_rev-vdW-DF2": {"apart": {"RuCl*": "Ru to 3 Ru", "Ru*": "Ru to 3 Ru", "Cl*": "Cl to 3 Ru"}, "along_the_path": {"before": {"eV_against_the_top_on_the_structures_mesh": -0.01, "parting_Ru1–Cl2_Å": 2.53, "bonded": "Ru to 3 Ru; Cl to 2 Ru"}, "top": {"eV_against_the_top_on_the_structures_mesh": 0.0, "parting_Ru1–Cl2_Å": 2.69, "bonded": "Ru to 3 Ru; Cl to 2 Ru"}, "after": {"eV_against_the_top_on_the_structures_mesh": -0.48, "parting_Ru1–Cl2_Å": 4.2, "bonded": "Ru to 3 Ru; Cl to 3 Ru"}}, "at_the_top": {"bonds_to_the_slab_Å": {"Ru1–Ru(s)": [2.34, 2.34, 2.55], "Cl2–Ru(s)": [2.49, 2.51]}, "own_bonds_Å": {"Ru1–Cl2": 2.69}, "bader_charge_e": -0.4, "bader_charges_e": {"Ru1": 0.06, "Cl2": -0.47}, "work_function_eV": {"clean": 5.3, "with_it": 4.88}, "d_band_centre_of_the_bonded_atoms_when_clean_eV": -1.46, "largest_move_of_a_slab_atom_Å": 0.19, "wavenumbers_cm-1": "46i 88 109 119 200 209", "structure_Å": "Ru1 0.00 0.00 1.75; Cl2 1.28 -2.34 2.10; Ru(s) -1.27 -0.98 0.05; Ru(s) 1.68 -0.95 0.08; Ru(s) 0.23 1.62 0.07; Ru(s) 0.23 -3.29 0.03"}}, "run_times": ["a search for a fragment's poses with the learned potential PET-MAD (66 atoms): 102 s on 16 vCPUs (AMD EPYC).", "a search for a step's saddles with the learned potential PET-MAD (66 atoms): 366 s on 16 vCPUs (AMD EPYC).", "rev-vdW-DF2 search for a saddle and its ends in our DFT code, with the learned potential PET-MAD choosing the steps (66 atoms): 818 s on 16 vCPUs (AMD EPYC).", "rev-vdW-DF2 relaxation of a slab in our DFT code (64 atoms): 29 s on 16 vCPUs (AMD EPYC).", "rev-vdW-DF2 single point on a slab in our DFT code, with a search for lower electronic states, 3 runs (64 to 66 atoms): 16 to 347 s each on 16 vCPUs (AMD EPYC).", "r²SCAN+rVV10 single point on a slab in our DFT code, with a search for lower electronic states, 2 runs (64 to 66 atoms): 130 to 202 s each on 16 vCPUs (AMD EPYC).", "optB88-vdW single point on a slab in our DFT code, with a search for lower electronic states, 2 runs (64 to 66 atoms): 32 to 59 s each on 16 vCPUs (AMD EPYC).", "RPBE single point on a slab in our DFT code, with a search for lower electronic states, 2 runs (64 to 66 atoms): 24 to 53 s each on 16 vCPUs (AMD EPYC).", "searches for saddles and their ends with a learned potential, and not DFT (66 atoms): 14 s on one shared H100.", "rev-vdW-DF2 force constants of an adsorbate by finite differences in our DFT code (66 atoms): 180 s on 16 vCPUs (AMD EPYC)."]}